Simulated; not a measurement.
{"formula": "CaAgAl3", "space_group": "Cmcm", "property": "plasma frequency and Fermi velocity", "method": {"name": "r²SCAN", "program": "The DFT code and BoltzTraP2 26.3.1", "known_error": "In our tests on 28 metals, its plasma frequencies missed the measured ones by 13% in the median and were mostly too high, most of all in the magnets Fe and FeSn, at 1.7 and 2.6 times the measured."}, "notes": ["BoltzTraP2 interpolated the bands from 1128 irreducible k-points. The sums over the Fermi surface are at 300 K, without spin–orbit coupling. The plasma frequency is Drude's, unscreened. All electrons are taken to have one mean free path λ, which isn't calculated. Correlations that make electrons heavier are left out."], "structure": {"cell": {"a": 5.917, "b": 11.739, "c": 5.886}, "sites": [["Ca", "4c", 0, 0.2494, 0.25], ["Ag", "4c", 0, 0.6392, 0.25], ["Al", "4c", 0, 0.8579, 0.25], ["Al", "8e", 0.249, 0, 0]], "relaxed_in": "r²SCAN", "starting_structure": "a calculated one from the Open Quantum Materials Database"}, "values": {"plasma_frequency_eV": 5.03, "rms_fermi_velocity_1e5_m_per_s": 7.73, "resistivity_times_mean_free_path_1e-16_ohm_m2": 16.0, "lowest_plasma_frequency_eV": 4.6, "highest_plasma_frequency_eV": 5.3, "resistivity_times_mean_free_path_along_best_axis_1e-16_ohm_m2": 14.7, "resistivity_times_mean_free_path_along_worst_axis_1e-16_ohm_m2": 17.1}, "ground_state": {"method": "r²SCAN", "program": "dft", "energy_above_hull_meV_per_atom": 3, "magnetic_order": "none"}, "notes_on_the_results": {"notes": ["The plasma frequency is 5.30 eV along c, 5.15 along a and 4.60 along b, with a root mean square of 5.03. On their own k-mesh, these sums have 0.33 states per eV and atom at the Fermi level.", "The resistivity times λ is 14.7 × 10⁻¹⁶ Ω m² along c, 16.5 along a and 17.1 along b, with a harmonic mean of 16.0."]}, "run_times": {"this_property": ["r²SCAN single point with band energies, 7 runs (10 atoms, 256 k-points): from 7 s (bands at 69 k-points) to 26 s (bands at 1,128 k-points) on 16 vCPUs (AMD EPYC), summing to 1.9 min.", "BoltzTraP2, band interpolation and Boltzmann transport, 4 runs (10 atoms, 6 bands): from 7 s (69 irreducible k-points) to 14 s (1,128 irreducible k-points) on 4 vCPUs (Intel Xeon), summing to 38 s.", "Together these used 32 vCPU-minutes."]}}